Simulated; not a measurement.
{"fragment": "CH2CHCH", "formula": "C3H4", "face": "Rh(211)", "about": "Part of a network of reactions for the thermal atomic layer deposition of Rh on itself. The slab was cut from the crystal at rev-vdW-DF2's lattice (a = 3.811 Å), and is 8.4 Å thick, with its lowest 50% of atoms held. It has (111) terraces three atoms wide, between (100) steps. In rev-vdW-DF2's tests of this slab with Cl, CO and an adatom, a finer k-mesh than the energies' moved an energy of adsorption by up to 0.02 eV (1.3%), a wider cell (where the site was the same) by 0.006 eV (0.4%), and more held layers by 0.03 eV (1.7%), where the percentages are of those energies' mean size. The clean slab has no moment in rev-vdW-DF2, but r²SCAN+rVV10 has a magnetic state that is 2 meV an atom lower, which isn't used.", "method": "Plane-wave PAW DFT. rev-vdW-DF2 made the structures and vibrations, from starts that learned potentials proposed, and r²SCAN+rVV10, optB88-vdW and RPBE are single points on those structures. optB88-vdW is close kin to rev-vdW-DF2, so their agreement shows little, and RPBE has no dispersion, so it binds large fragments too weakly. A star marks what is adsorbed. Each fragment is alone in its cell on a clean face, where a film that grows is crowded and rough. Energies are electronic, with no zero-point energy unless they say so. The slab is Rh72, with its lowest 36 atoms held, in a cell of 1.07 nm² by 25 Å, with a dipole correction. Its k-mesh is 2×2 shifted for structures and 3×3 for energies, which are extrapolated from a Gaussian smearing of 0.2 eV. Each energy had a search for lower electronic states. rev-vdW-DF2's also tested for a magnet, and the other methods have spin only where it found one. Free molecules and solids were relaxed in rev-vdW-DF2 too, in cells and meshes of their own, and each method has one cutoff for them and the slab. Atoms count as bonded within 1.22 times the sum of their covalent radii plus 0.1 Å, and hollows of different stacking aren't told apart. Wavenumbers are with the slab held still, so by the reduced mass the stretch of a bond to one of its atoms is too low, by up to about half where that atom is much the lighter.", "search": "The learned potential PET-MAD relaxed 112 starts, which were made by docking it at random sites. It then tried 64 changes to the lowest. Another learned potential relaxed 144 more starts. DFT relaxed 5 of the proposed structures.", "known_errors": ["Against 9 binding energies of H, O and small molecules on Ru, Rh and Ir, derived from measurements, the mean absolute error was 0.33 eV (29% of the mean size) in rev-vdW-DF2, 0.49 (43%) in r²SCAN+rVV10, 0.33 (29%) in optB88-vdW and 0.29 (25%) in RPBE. In rev-vdW-DF2, all of them were too strong. RPBE's error is mostly that of NH₃ and two alkanes, which it binds too weakly or not at all. In rev-vdW-DF2, 7 differences between them of over 0.2 eV (0.61 on average) were 25% off, and 100% had the right sign. So rev-vdW-DF2 missed our pass mark (0.2 eV and 25%, with differences under 50% off and 85% right in sign). Trends between faces are barely tested. No measured case had a halogen, a precursor or a large ligand, or was on Mo or a compound.", "A random 75 early fragments were searched again, about three times as hard and from another seed. In rev-vdW-DF2 that found a state over 0.1 eV lower (3% of a mean formation energy) in 6 of them, by at most 0.8 eV. The larger ones among them had had about 50 to 65 starts on PET-MAD, where later ones have 112."], "first_starts_that_became_something_else_on_PET-MAD": {"CH2CCH* + H*": 2}, "formation_energy_eV": {"reaction": "3 CH4(g) → CH2CHCH* + 4 H2(g)", "rev-vdW-DF2": 2.07, "r²SCAN+rVV10": 2.2, "optB88-vdW": 2.13, "RPBE": 3.33, "range": "1.26 eV, 52% of their mean size (0.13 eV without RPBE)", "signs": "agree"}, "in_rev-vdW-DF2": {"bonded": "C to 2 Rh; C to 1 Rh (×2)", "bonds_to_the_slab_Å": {"C1–Rh(s)": [2.02, 2.09], "C3–Rh(s)": [2.27], "C5–Rh(s)": [2.09]}, "own_bonds_Å": {"C1–H2": 1.1, "C1–C3": 1.43, "C3–H4": 1.1, "C3–C5": 1.45, "C5–H6": 1.1, "C5–H7": 1.1}, "bader_charge_e": -0.24, "bader_charges_e": {"C1": -0.22, "H2": 0.05, "C3": -0.08, "H4": 0.05, "C5": -0.12, "H6": 0.03, "H7": 0.05}, "work_function_eV": {"clean": 5.15, "with_it": 4.74}, "d_band_centre_of_the_bonded_atoms_when_clean_eV": -1.68, "largest_move_of_a_slab_atom_Å": 0.21, "wavenumbers_cm-1": "98 158 271 336 443 468 538 653 751 827 929 942 1018 1152 1199 1348 1391 2895 2966 2982 3012", "poses_and_their_eV_above_it_on_the_structures_mesh": [["C to 2 Rh; C to 1 Rh (×2)", 0.0], ["C to 2 Rh; C to 1 Rh (×2)", 0.06], ["C to 2 Rh; C to 1 Rh (×2)", 0.1], ["C to 3 Rh; H to 1 Rh; C to 2 Rh; C to 1 Rh", 0.12], ["C to 3 Rh; C to 1 Rh (×2)", 0.24]], "structure_Å": "C1 0.00 0.00 0.81; H2 0.92 -0.36 1.30; C3 -1.15 0.17 1.65; H4 -1.12 -0.41 2.59; C5 -2.21 1.15 1.55; H6 -2.88 1.20 2.41; H7 -1.90 2.14 1.18; Rh(s) 0.15 0.38 -1.17; Rh(s) -1.31 -1.45 0.06; Rh(s) -3.37 0.31 0.02"}, "run_times": ["a search for a fragment's poses with the learned potential PET-MAD (79 atoms): 341 s on 16 vCPUs (AMD EPYC).", "relaxations with a learned potential, and not DFT (79 atoms): 21 s on one shared H100.", "rev-vdW-DF2 relaxation of a slab, 6 runs (72 to 79 atoms): 34 to 498 s each on 16 vCPUs (AMD EPYC, Intel Xeon).", "rev-vdW-DF2 single point on a slab, with a search for lower electronic states, 3 runs (72 to 79 atoms): 25 to 738 s each on 16 vCPUs (AMD EPYC, Intel Xeon).", "r²SCAN+rVV10 single point on a slab, with a search for lower electronic states, 2 runs (72 to 79 atoms): 122 to 289 s each on 16 vCPUs (AMD EPYC).", "optB88-vdW single point on a slab, with a search for lower electronic states, 2 runs (72 to 79 atoms): 38 to 57 s each on 16 vCPUs (AMD EPYC).", "RPBE single point on a slab, with a search for lower electronic states, 2 runs (72 to 79 atoms): 29 to 108 s each on 16 vCPUs (AMD EPYC, Intel Xeon).", "rev-vdW-DF2 force constants of an adsorbate by finite differences in the DFT code, 2 runs (79 atoms): 415 to 535 s each on 16 vCPUs (AMD EPYC, Intel Xeon)."]}